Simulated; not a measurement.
{"formula": "C14H24CuN2O10S4", "space_group": "P-1", "property": "electric field gradients and quadrupole couplings", "method": {"name": "r²SCAN+rVV10", "program": "dft", "known_error": "In our tests on 74 crystals, none a known magnet or with a U, 83 quadrupole couplings lay typically 10% from the measured ones, but small ones can be far off, and in four salts with nearly degenerate d orbitals Fe's Mössbauer splittings were mostly 1.6 to 3 times too large."}, "notes": ["The gradients are for atoms at rest. Vzz is the tensor's principal value of largest size. A coupling is the size of eQVzz/h, for the isotope's tabulated quadrupole moment Q (Stone, IAEA, INDC(NDS)-0833, 2021). A site's number counts its element's sites in the structure's order.", "The gradients are those of the magnetic state, whose order, uneven filling of the orbitals or slight distortion can give a site a gradient or an asymmetry that the structure's symmetry forbids. Where it makes a site's atoms differ, the largest is given. An NQR line leaves out the hyperfine field of that order, which would split it.", "Our tests had no ²H, and no ¹⁴N in a molecule. Where water or a CH₃, NH₃ or NH₄ group turns, a measured coupling is an average, and can be far smaller.", "The remaining notes are on the crystal's structure and ground state.", "r²SCAN binds monovalent Cu in oxides too weakly against divalent Cu and the metal, by about 0.1 eV for each Cu atom in our test against measurement. So it makes Cu₂O unstable against CuO and Cu, though the real one is stable.", "Without a U, the gap in r²SCAN+rVV10 of a compound with moments on an open d shell can be several times too narrow.", "r²SCAN+rVV10 can choose the wrong magnetic order, or give one to a crystal that really has none."], "caution": "Some of these results are doubtful; see the notes after them.", "values": {"sites": {"N": {"Vzz_1e21_V_per_m2": -5.75, "asymmetry": 0.16, "isotope": "14N", "quadrupole_coupling_size_MHz": 2.84, "highest_NQR_line_MHz": 2.25}, "H1": {"Vzz_1e21_V_per_m2": 2.82, "asymmetry": 0.07, "isotope": "2H", "quadrupole_coupling_size_MHz": 0.195, "highest_NQR_line_MHz": 0.149}, "H2": {"Vzz_1e21_V_per_m2": 2.8, "asymmetry": 0.03, "isotope": "2H", "quadrupole_coupling_size_MHz": 0.193, "highest_NQR_line_MHz": 0.147}, "H3": {"Vzz_1e21_V_per_m2": 2.73, "asymmetry": 0.03, "isotope": "2H", "quadrupole_coupling_size_MHz": 0.189, "highest_NQR_line_MHz": 0.143}, "H4": {"Vzz_1e21_V_per_m2": 2.83, "asymmetry": 0.06, "isotope": "2H", "quadrupole_coupling_size_MHz": 0.195, "highest_NQR_line_MHz": 0.15}, "H5": {"Vzz_1e21_V_per_m2": 2.55, "asymmetry": 0.04, "isotope": "2H", "quadrupole_coupling_size_MHz": 0.176, "highest_NQR_line_MHz": 0.134}, "H6": {"Vzz_1e21_V_per_m2": 3.85, "asymmetry": 0.12, "isotope": "2H", "quadrupole_coupling_size_MHz": 0.266, "highest_NQR_line_MHz": 0.208}, "H7": {"Vzz_1e21_V_per_m2": 2.86, "asymmetry": 0.06, "isotope": "2H", "quadrupole_coupling_size_MHz": 0.197, "highest_NQR_line_MHz": 0.151}, "H8": {"Vzz_1e21_V_per_m2": 3.69, "asymmetry": 0.12, "isotope": "2H", "quadrupole_coupling_size_MHz": 0.255, "highest_NQR_line_MHz": 0.199}, "H9": {"Vzz_1e21_V_per_m2": 2.68, "asymmetry": 0.02, "isotope": "2H", "quadrupole_coupling_size_MHz": 0.185, "highest_NQR_line_MHz": 0.14}, "H10": {"Vzz_1e21_V_per_m2": 2.76, "asymmetry": 0.04, "isotope": "2H", "quadrupole_coupling_size_MHz": 0.191, "highest_NQR_line_MHz": 0.145}, "H11": {"Vzz_1e21_V_per_m2": 2.88, "asymmetry": 0.05, "isotope": "2H", "quadrupole_coupling_size_MHz": 0.199, "highest_NQR_line_MHz": 0.152}, "H12": {"Vzz_1e21_V_per_m2": 2.76, "asymmetry": 0.04, "isotope": "2H", "quadrupole_coupling_size_MHz": 0.191, "highest_NQR_line_MHz": 0.145}, "Cu": {"Vzz_1e21_V_per_m2": -11.8, "asymmetry": 0.15, "Vzz_axis": "at 85° to its shortest bond (to O)", "isotope": "63Cu", "quadrupole_coupling_size_MHz": 62.6, "highest_NQR_line_MHz": 31.4}, "C1": {"Vzz_1e21_V_per_m2": 3.06, "asymmetry": 0.96}, "C2": {"Vzz_1e21_V_per_m2": 3.17, "asymmetry": 0.24}, "C3": {"Vzz_1e21_V_per_m2": 2.64, "asymmetry": 0.22}, "C4": {"Vzz_1e21_V_per_m2": 2.8, "asymmetry": 0.79}, "C5": {"Vzz_1e21_V_per_m2": 3.05, "asymmetry": 0.88}, "C6": {"Vzz_1e21_V_per_m2": 3.07, "asymmetry": 0.16}, "C7": {"Vzz_1e21_V_per_m2": 2.53, "asymmetry": 0.15}, "O1": {"Vzz_1e21_V_per_m2": 16.7, "asymmetry": 0.4, "isotope": "17O", "quadrupole_coupling_size_MHz": 10.4, "highest_NQR_line_MHz": 3.02}, "O2": {"Vzz_1e21_V_per_m2": 12.4, "asymmetry": 0.22, "isotope": "17O", "quadrupole_coupling_size_MHz": 7.69, "highest_NQR_line_MHz": 2.29}, "O3": {"Vzz_1e21_V_per_m2": 12.1, "asymmetry": 0.22, "isotope": "17O", "quadrupole_coupling_size_MHz": 7.47, "highest_NQR_line_MHz": 2.22}, "O4": {"Vzz_1e21_V_per_m2": -14.1, "asymmetry": 0.81, "isotope": "17O", "quadrupole_coupling_size_MHz": 8.72, "highest_NQR_line_MHz": 2.38}, "O5": {"Vzz_1e21_V_per_m2": 12.0, "asymmetry": 0.13, "isotope": "17O", "quadrupole_coupling_size_MHz": 7.45, "highest_NQR_line_MHz": 2.23}, "S1": {"Vzz_1e21_V_per_m2": -21.0, "asymmetry": 0.52, "isotope": "33S", "quadrupole_coupling_size_MHz": 35.2, "highest_NQR_line_MHz": 18.4}, "S2": {"Vzz_1e21_V_per_m2": 0.39, "asymmetry": 0.72, "isotope": "33S", "quadrupole_coupling_size_MHz": 0.651, "highest_NQR_line_MHz": 0.353}}}, "structure": {"cell": {"a": 7.305, "b": 7.693, "c": 10.25, "alpha": 70.98, "beta": 83.41, "gamma": 77.27}, "sites": [["N", "2i", 0.0942, 0.1808, 0.0647], ["H", "2i", 0.0586, 0.5072, 0.7635], ["H", "2i", 0.0636, 0.8807, 0.3603], ["H", "2i", 0.0865, 0.2247, 0.5013], ["H", "2i", 0.1689, 0.7197, 0.8599], ["H", "2i", 0.1477, -0.0242, 0.5918], ["H", "2i", 0.2697, 0.6274, 0.5124], ["H", "2i", 0.365, 0.0969, -0.003], ["H", "2i", 0.3518, 0.6031, 0.6513], ["H", "2i", 0.4464, 0.2252, 0.5467], ["H", "2i", 0.4643, -0.0206, 0.6406], ["H", "2i", 0.5001, 0.3043, 0.0857], ["H", "2i", 0.53, 0.1358, 0.7171], ["Cu", "1a", 0, 0, 0], ["C", "2i", 0.0225, 0.7094, 0.8702], ["C", "2i", 0.04, 0.4092, 0.183], ["C", "2i", 0.0815, 0.1141, 0.6], ["C", "2i", 0.23, 0.4159, 0.1672], ["C", "2i", 0.2772, 0.1875, 0.0504], ["C", "2i", 0.3514, 0.3035, 0.1], ["C", "2i", 0.4356, 0.1214, 0.6479], ["O", "2i", 0.2054, 0.006, 0.8543], ["O", "2i", 0.213, 0.7586, 0.1601], ["O", "2i", 0.2562, 0.5109, 0.3814], ["O", "2i", 0.2715, 0.6919, 0.5794], ["O", "2i", 0.514, 0.5434, 0.2053], ["S", "2i", 0.2026, 0.1695, 0.7181], ["S", "2i", 0.3111, 0.5702, 0.2343]], "relaxed_in": "r²SCAN+rVV10", "starting_structure": "a measured one from the Crystallography Open Database"}, "ground_state": {"method": "r²SCAN+rVV10", "program": "dft", "energy_above_hull_meV_per_atom": 219, "magnetic_order": "ferromagnetic", "kind_of_order_is_decided_in_this_method": false}, "notes_on_the_results": {"notes": ["By Löwdin's projections, Cu's d orbitals hold 9.30 electrons, and dxy + dx²−y² − (dxz + dyz)/2 − dz² is −0.59, with z along the axis of Vzz. These counts move charge from anions to cations, so they compare only between sites with like neighbours, and to about 0.03 electron. A positive imbalance makes Vzz more positive, but uneven p orbitals, which aren't counted, often outweigh it.", "Where the asymmetry is near 1, Vzz's sign and axis say little.", "The remaining notes are on the crystal's structure and ground state.", "Its volume ends 6% smaller than in the measured structure from which it began. The calculation leaves out thermal and zero-point expansion.", "The magnetic order is undecided, since the lowest states are too close to rank with confidence. The spins lie 7.3 Å or more apart and hardly couple, so they would be paramagnetic at all but the lowest temperatures.", "The gap depends on the order: in r²SCAN+rVV10 and on the same k-points, another state, with opposed spins and no net moment, has a gap that is 0.06 eV wider."]}, "run_times": {"this_property": ["r²SCAN+rVV10 single point with electric field gradients (55 atoms, 96 k-points, spin-polarised): 2.8 min on 16 vCPUs (Intel Xeon).", "r²SCAN+rVV10 single point (55 atoms, 96 k-points, spin-polarised): 2.4 min on 16 vCPUs (AMD EPYC).", "Together these used 82 vCPU-minutes."]}}